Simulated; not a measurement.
{"formula": "La4AuTeSe2", "space_group": "P2/m", "property": "Bader charges", "method": {"name": "r²SCAN+rVV10, with Bader's analysis of the density", "program": "our DFT code", "known_error": "In our tests on over 100 crystals, our DFT code's and VASP's mean charges of an element differed by 0.01 e in the median, and by about 0.3 e at most, in perchlorates, where our DFT code's match a calculation with all the electrons."}, "notes": ["Sites are numbered by element in the order of the structure's list, and are given only where an element's atoms differ by 0.05 e or more.", "A Bader charge is not an oxidation state: in a salt it's usually smaller, and in an alloy it also counts how the atoms share the space.", "Our own script averages the atoms' charges, and gives any maximum of the density on a bond between two like atoms of a non-metal or metalloid to those atoms.", "Electrons between the atoms, as in an electride, count as an atom's unless the density has a maximum there.", "The values leave out spin–orbit coupling."], "caution": "The crystal's structure or ground state is in some doubt; see the notes after the results.", "values": {"mean_charges_e": {"La": 1.55, "Au": -1.8, "Te": -1.44, "Se": -1.48}, "charges_of_unlike_sites_e": {"Se1": -1.52, "Se2": -1.44}, "mean_basin_volumes_Å3": {"La": 23.8, "Au": 38.0, "Te": 40.4, "Se": 33.5}}, "structure": {"cell": {"a": 7.682, "b": 4.314, "c": 7.67, "beta": 108.92}, "sites": [["La", "2m", 0.2398, 0, 0.7347], ["La", "2n", 0.241, 0.5, 0.2515], ["Au", "1a", 0, 0, 0], ["Te", "1e", 0.5, 0.5, 0], ["Se", "1f", 0, 0.5, 0.5], ["Se", "1g", 0.5, 0, 0.5]], "relaxed_in": "r²SCAN+rVV10", "starting_structure": "a calculated one from the Alexandria database"}, "ground_state": {"method": "r²SCAN+rVV10", "program": "our DFT code", "energy_above_hull_meV_per_atom": 45, "magnetic_order": "ferromagnetic", "kind_of_order_is_decided_in_this_method": false}, "notes_on_the_results": {"notes": ["The remaining notes are on the crystal's structure and ground state.", "DFT often gives a metal weak moments that the real one lacks, so this one's may not be real."]}, "run_times": {"this_property": ["Our DFT code, r²SCAN+rVV10 single point with Bader charges (8 atoms, 384 k-points, spin-polarised): 70 s on 16 vCPUs (AMD EPYC)."]}}